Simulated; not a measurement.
{"material": "amorphous SiO₂/largely crystalline HfO₂ with an oxide layer of 75% Y and 25% Ta", "family": "dipole layers between amorphous silica and largely crystalline hafnia", "design": {"dopant": "Y", "codopant": "Ta", "share": 25}, "added_cations_1e14_per_cm2": {"Ta": 1.81, "Y": 5.44}, "method": "Learned potentials made this structure. NEP89 quenched the two films, and PET-MAD relaxed them, and then, with every mass set to 25 u, melted the middle of the stack at 5000 K, held it at 3200 K for 4.5 ps, cooled it to 1400 K in 9 ps and then to 100 K, and relaxed it. r²SCAN at 500 eV (PAW, Γ point, dipole correction) then relaxed it for up to 12 steps, towards 0.12 eV/Å. Atoms tagged 0 stayed where the potentials put them, and those tagged 2 moved as one body. The undoped stacks' and crystalline oxides' values were calculated beforehand in the DFT code, with the same PAW files. A threshold shift is the vacuum step of a blank, which is the same stack with a layer of HfO₂, less this stack's.", "check_against_measurements": "This method missed its check: for six elements, differences between mean shifts were 0.32 V off, where 0.25 was allowed and predicting no change gives 0.44. That supports a large change's direction, and not its size. The other quantities are unchecked. Measured with Y alone, in other stacks: −0.14 V for 0.1 nm of its oxide, and −0.22 V for 0.7 nm (Zheng et al., IEEE Transactions on Electron Devices, 2022).", "limits": "There is no silicon channel, gate metal or fixed charge, and the layer was put at the interface by hand. The potentials have no explicit long-range electrostatics. PET-MAD's energies favour large dipoles more than r²SCAN's do, so it probably exaggerates differences between layers. The slab's free faces can set its gap. The melt's height is fixed by an assumed volume for each oxide, which the added thickness mostly repeats.", "note": "This is one small glass. Its step scatters from glass to glass by 0.6 to 1.2 V, depending on the layer, so only the mean of many is a prediction. A state's shares are as the DFT code divides it among the atoms, and another division would give other shares.", "zero_of_the_shifts": "The blank only adds HfO₂ to HfO₂, which should shift nothing, yet its vacuum step lies 0.26 ± 0.05 V from that of the stack with no layer, for an unknown cause. So the zero of these shifts is unsure by about that much, and those from the blank were mostly more negative than the measured ones. This layer's mean shift is negative from the blank and positive from the stack with no layer, so the calculation doesn't show which way it moves a threshold.", "threshold_shift_of_all_cells_V": {"mean": -0.205, "standard_error": 0.072, "cells": 128, "mean_from_the_stack_with_no_layer": 0.06}, "r2SCAN": {"vacuum_step_hafnia_less_silica_eV": -2.211, "slab_gap_eV": 3.628, "highest_filled_state_shares": {"O": 0.94, "Si": 0.05, "Hf": 0.0, "Y": 0.01, "Ta": 0.0}, "lowest_empty_state_shares": {"O": 0.36, "Si": 0.01, "Hf": 0.07, "Y": 0.04, "Ta": 0.51}, "threshold_shift_V": 0.823, "largest_force_left_eV_per_angstrom": 0.207, "dopants": {"Ta": {"effective_coordination_number": 5.11, "oxygen_bond_angstrom": 1.938, "share_of_its_oxygens_on_Si": 0.4, "share_of_its_oxygens_on_Hf": 0.3}, "Y": {"effective_coordination_number": 5.12, "oxygen_bond_angstrom": 2.24, "share_of_its_oxygens_on_Si": 0.44, "share_of_its_oxygens_on_Hf": 0.48}}, "Si_O_Si_bridges": 40, "oxygens_on_one_Si": 16, "O_O_bonds": 0}, "structure_from_the_learned_potentials": {"cell_angstrom": [10.5, 10.5, 29.0], "elements": "O O O Si O O Si Si O O O O O O Si O O Si Si O O O Si O O Si Si Si Si O O O Si Si O O O O O O O O O Si O Si O O O O O O Si Si Si O Si O Si O Si O O Si O Si Si O O O O O O O Hf O O O Hf O O O Hf O O O O Hf Hf Hf O Hf Hf Hf O Hf Hf O Hf O Hf Hf O O O Hf Hf O O O O O Hf O O O Hf O O O Hf Hf O Hf O Hf Hf O O O O O O O O O Hf O O O O O O O Y O Y O O O O O Ta O O O O Y Y O O O O Y Ta Y", "tags": "0010101110110011100001100000111101010111100011001100110001111111000011002121222112111212221121211121112122122111121222122221211111122211222212121111111111111111111111", "positions_angstrom": [[1.993, 1.491, 8.754], [4.124, 2.274, 7.357], [9.495, 7.468, 12.233], [9.264, 4.665, 5.833], [8.686, 8.88, 10.017], [5.684, 2.677, 5.326], [4.55, 9.751, 9.41], [2.944, 2.733, 11.322], [8.21, 0.806, 10.227], [8.797, 4.752, 7.387], [7.478, 6.703, 10.586], [0.84, 5.773, 9.534], [2.145, 7.383, 7.817], [10.11, 0.345, 8.509], [6.576, 5.364, 10.432], [8.497, 4.933, 15.379], [3.334, 3.272, 9.816], [0.971, 0.713, 7.746], [4.201, 2.12, 5.751], [4.209, 0.537, 5.389], [8.827, 8.846, 5.842], [4.331, 2.156, 12.005], [8.709, 10.252, 9.124], [0.707, 1.694, 6.464], [6.186, 9.282, 5.822], [2.077, 8.446, 6.584], [9.853, 7.606, 6.152], [4.667, 9.713, 6.21], [5.335, 0.897, 11.868], [2.873, 7.375, 11.022], [7.184, 4.278, 11.471], [6.651, 4.746, 8.933], [0.854, 7.152, 8.782], [8.749, 3.788, 11.239], [7.365, 2.613, 7.456], [6.829, 1.233, 12.336], [4.688, 10.034, 7.798], [3.0, 9.773, 9.894], [2.907, 3.831, 14.792], [0.809, 8.309, 9.977], [1.656, 9.341, 12.284], [10.065, 7.369, 7.778], [2.804, 2.816, 5.178], [7.881, 3.848, 8.374], [5.295, 0.377, 10.316], [8.359, 1.008, 11.84], [1.689, 9.894, 7.189], [1.978, 3.761, 7.455], [9.788, 4.816, 11.802], [5.02, 5.746, 10.672], [3.549, 8.567, 5.909], [7.71, 10.076, 7.845], [2.082, 8.857, 10.841], [1.715, 4.097, 13.69], [2.926, 2.761, 8.324], [8.186, 3.61, 5.159], [1.425, 3.113, 6.07], [5.094, 8.302, 9.975], [6.93, 5.326, 15.714], [6.583, 6.335, 14.499], [4.493, 7.214, 11.048], [9.064, 2.443, 12.072], [4.995, 10.191, 12.962], [8.282, 7.935, 11.262], [9.304, 6.249, 5.416], [7.235, 2.443, 5.834], [7.643, 9.903, 6.235], [7.726, 0.898, 5.543], [8.81, 3.455, 9.634], [2.383, 4.05, 12.187], [0.268, 4.088, 5.499], [0.856, 7.983, 5.601], [8.326, 4.922, 23.788], [6.47, 2.857, 18.635], [1.782, 3.17, 23.412], [1.676, 0.256, 18.485], [8.324, 1.423, 23.784], [0.31, 10.171, 22.027], [9.697, 8.42, 22.313], [1.163, 2.893, 19.151], [4.452, 1.344, 16.362], [0.308, 3.172, 22.025], [0.421, 4.947, 18.573], [7.091, 8.255, 19.163], [7.016, 8.795, 15.185], [3.033, 10.178, 21.829], [1.872, 5.083, 19.985], [1.782, 10.171, 23.414], [1.783, 6.669, 23.408], [7.033, 6.67, 23.416], [6.809, 0.14, 18.027], [0.075, 1.412, 18.339], [4.448, 8.422, 22.31], [3.185, 10.007, 19.674], [3.077, 8.423, 23.78], [6.429, 1.798, 16.951], [3.036, 6.765, 19.604], [4.323, 8.398, 20.239], [7.029, 3.17, 23.413], [8.137, 2.06, 15.981], [8.144, 3.366, 19.691], [5.466, 4.884, 18.208], [0.634, 1.422, 23.84], [9.621, 6.542, 18.332], [3.077, 4.92, 23.779], [9.696, 1.421, 22.313], [9.706, 3.335, 15.784], [5.885, 8.424, 23.841], [5.558, 3.17, 22.022], [9.483, 10.174, 18.114], [1.854, 8.435, 19.711], [0.688, 4.595, 16.553], [2.731, 2.544, 16.222], [3.035, 6.672, 21.824], [4.437, 8.741, 15.235], [5.561, 6.672, 22.026], [4.444, 1.42, 22.313], [0.636, 4.923, 23.838], [7.001, 5.125, 19.578], [8.284, 10.171, 21.829], [7.032, 10.171, 23.413], [9.694, 4.921, 22.313], [8.327, 8.421, 23.786], [3.02, 3.28, 19.753], [0.636, 8.418, 23.839], [8.267, 6.722, 19.722], [8.122, 10.017, 19.543], [4.454, 6.621, 18.085], [1.798, 1.655, 11.554], [9.091, 1.458, 20.014], [4.38, 4.838, 20.088], [8.283, 6.671, 21.83], [0.311, 6.67, 22.019], [5.884, 4.921, 23.837], [4.111, 9.637, 17.827], [9.494, 4.859, 20.218], [4.448, 4.92, 22.308], [5.882, 1.42, 23.839], [3.03, 3.166, 21.825], [3.075, 1.422, 23.788], [6.026, 4.045, 16.258], [8.28, 3.174, 21.829], [9.419, 8.481, 20.186], [5.563, 10.172, 22.02], [0.837, 0.682, 13.114], [1.912, 8.794, 16.369], [0.776, 6.208, 11.598], [1.275, 5.656, 13.791], [1.702, 6.53, 17.971], [9.31, 0.014, 12.654], [10.197, 7.574, 15.762], [9.35, 3.356, 18.037], [5.801, 8.636, 13.692], [4.819, 7.423, 12.625], [2.388, 0.754, 15.024], [3.909, 1.431, 20.133], [0.702, 1.981, 16.54], [1.519, 6.57, 15.764], [0.363, 8.436, 18.095], [3.646, 3.57, 17.797], [7.265, 8.54, 12.449], [0.503, 3.059, 14.1], [6.81, 6.215, 17.118], [5.93, 8.331, 17.31], [3.305, 9.946, 16.098], [8.677, 7.344, 14.35]]}, "structure_after_r2SCAN": {"cell_angstrom": [10.5, 10.5, 29.0], "elements": "O O O Si O O Si Si O O O O O O Si O O Si Si O O O Si O O Si Si Si Si O O O Si Si O O O O O O O O O Si O Si O O O O O O Si Si Si O Si O Si O Si O O Si O Si Si O O O O O O O Hf O O O Hf O O O Hf O O O O Hf Hf Hf O Hf Hf Hf O Hf Hf O Hf O Hf Hf O O O Hf Hf O O O O O Hf O O O Hf O O O Hf Hf O Hf O Hf Hf O O O O O O O O O Hf O O O O O O O Y O Y O O O O O Ta O O O O Y Y O O O O Y Ta Y", "tags": "0010101110110011100001100000111101010111100011001100110001111111000011002121222112111212221121211121112122122111121222122221211111122211222212121111111111111111111111", "positions_angstrom": [[1.993, 1.491, 8.754], [4.124, 2.274, 7.357], [9.416, 7.637, 12.104], [9.264, 4.665, 5.833], [8.67, 8.749, 9.804], [5.684, 2.677, 5.326], [4.555, 9.775, 9.399], [3.13, 2.902, 11.239], [8.348, 0.644, 10.356], [8.797, 4.752, 7.387], [7.369, 6.68, 10.615], [0.837, 5.779, 9.534], [2.145, 7.383, 7.817], [10.11, 0.345, 8.509], [6.498, 5.327, 10.427], [8.799, 5.453, 15.04], [3.468, 3.339, 9.717], [0.971, 0.713, 7.746], [4.201, 2.12, 5.751], [4.209, 0.537, 5.389], [8.827, 8.846, 5.842], [4.486, 2.274, 11.908], [8.733, 10.209, 9.097], [0.707, 1.694, 6.464], [6.186, 9.282, 5.822], [2.077, 8.446, 6.584], [9.853, 7.606, 6.152], [4.667, 9.713, 6.21], [5.376, 0.934, 11.8], [2.83, 7.477, 11.082], [7.122, 4.224, 11.449], [6.644, 4.74, 8.925], [0.854, 7.152, 8.782], [8.706, 3.776, 11.232], [7.365, 2.613, 7.456], [6.86, 1.24, 12.362], [4.688, 10.034, 7.798], [3.019, 9.847, 9.925], [3.211, 4.179, 14.61], [0.818, 8.341, 9.959], [1.556, 9.557, 12.235], [10.065, 7.369, 7.778], [2.804, 2.816, 5.178], [7.881, 3.848, 8.374], [5.373, 0.394, 10.258], [8.392, 0.993, 11.934], [1.689, 9.894, 7.189], [1.978, 3.761, 7.455], [9.685, 4.873, 11.763], [4.943, 5.744, 10.629], [3.549, 8.567, 5.909], [7.71, 10.076, 7.845], [2.056, 8.955, 10.849], [2.063, 4.45, 13.493], [2.926, 2.761, 8.324], [8.186, 3.61, 5.159], [1.425, 3.113, 6.07], [5.051, 8.296, 9.918], [7.304, 5.949, 15.366], [6.875, 7.0, 14.204], [4.442, 7.23, 11.006], [9.121, 2.435, 12.077], [4.898, 10.26, 12.847], [8.178, 7.964, 11.11], [9.304, 6.249, 5.416], [7.235, 2.443, 5.834], [7.643, 9.903, 6.235], [7.726, 0.898, 5.543], [8.777, 3.393, 9.64], [2.693, 4.284, 12.01], [0.268, 4.088, 5.499], [0.856, 7.983, 5.601], [8.653, 5.515, 23.344], [6.815, 3.448, 18.222], [2.109, 3.762, 22.968], [2.01, 0.912, 18.093], [8.651, 2.015, 23.34], [0.637, 10.763, 21.583], [10.024, 9.012, 21.869], [1.676, 3.501, 18.353], [4.696, 1.814, 15.996], [0.635, 3.764, 21.581], [0.756, 5.515, 18.101], [7.418, 8.85, 18.808], [7.077, 9.441, 14.942], [3.36, 10.77, 21.385], [2.19, 5.636, 19.548], [2.11, 10.763, 22.97], [2.11, 7.261, 22.964], [7.36, 7.262, 22.972], [7.089, 0.753, 17.699], [0.348, 1.977, 17.916], [4.776, 9.015, 21.867], [3.498, 10.603, 19.232], [3.404, 9.015, 23.336], [6.674, 2.36, 16.561], [3.344, 7.344, 19.17], [4.649, 8.988, 19.789], [7.356, 3.762, 22.969], [8.376, 2.589, 15.622], [8.471, 3.955, 19.266], [5.819, 5.452, 17.797], [0.961, 2.014, 23.396], [9.934, 7.105, 17.87], [3.404, 5.512, 23.335], [10.023, 2.013, 21.869], [9.955, 3.863, 15.371], [6.212, 9.016, 23.397], [5.886, 3.762, 21.579], [9.772, 10.747, 17.68], [2.178, 9.02, 19.262], [0.986, 5.124, 16.109], [2.938, 2.968, 16.065], [3.362, 7.264, 21.381], [4.542, 8.833, 15.035], [5.888, 7.264, 21.582], [4.771, 2.012, 21.869], [0.963, 5.516, 23.394], [7.339, 5.696, 19.195], [8.611, 10.763, 21.386], [7.359, 10.763, 22.969], [10.022, 5.513, 21.869], [8.654, 9.013, 23.342], [3.392, 3.885, 19.316], [0.963, 9.01, 23.395], [8.596, 7.295, 19.272], [8.434, 10.604, 19.134], [4.77, 7.174, 17.692], [1.931, 1.885, 11.473], [9.455, 2.044, 19.617], [4.711, 5.435, 19.682], [8.61, 7.263, 21.386], [0.638, 7.262, 21.575], [6.211, 5.513, 23.394], [4.385, 10.194, 17.402], [9.844, 5.439, 19.777], [4.775, 5.513, 21.865], [6.21, 2.012, 23.395], [3.357, 3.758, 21.382], [3.402, 2.014, 23.344], [6.348, 4.687, 15.866], [8.608, 3.766, 21.385], [9.759, 9.055, 19.745], [5.89, 10.764, 21.576], [0.98, 1.065, 13.07], [2.165, 9.444, 16.042], [0.62, 6.317, 11.546], [1.639, 6.014, 13.517], [2.022, 7.094, 17.522], [9.334, 0.106, 12.936], [10.549, 8.256, 15.364], [9.687, 3.906, 17.64], [5.89, 8.722, 13.541], [4.876, 7.466, 12.546], [2.647, 1.252, 14.68], [4.251, 2.019, 19.71], [0.838, 2.39, 16.072], [1.85, 7.179, 15.33], [0.637, 8.992, 17.681], [4.127, 4.098, 17.412], [7.246, 8.878, 12.138], [0.766, 3.488, 13.764], [7.19, 6.818, 16.785], [6.183, 8.878, 17.021], [3.642, 10.414, 15.641], [8.997, 8.65, 14.022]]}, "run_times": ["melt and quench of 2 cells with the learned potential PET-MAD, 64 runs (166 atoms): 3,038 to 5,411 s each on 4 vCPUs (AMD EPYC).", "r²SCAN relaxation, 128 runs (166 atoms): 117 to 782 s each on 16 vCPUs (AMD EPYC, Intel Xeon).", "HSE06 single point, 4 runs (166 atoms): 373 to 841 s each on 16 vCPUs (AMD EPYC, Intel Xeon)."]}